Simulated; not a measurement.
{"series": "Ions by the loss of Cl from SiClIX2, in the gas", "what_changes": "the ligand X", "about": "These values are gathered from the members' own records, and the series may have further members that aren't given here. A pair of members is compared in the methods that have both. The methods disagree on it if two put it in opposite orders, each by more than any stated margin, and it's otherwise too close to tell if one is within that margin. Signs are counted likewise. A percentage is null where the mean size is within the margin. Agreement between methods doesn't show that they're right.", "quantities": [{"quantity": "the threshold at 0 K of dissociative attachment, with the electron on what is lost, in eV", "methods_and_checks": ["A threshold is the least energy that an electron has to bring for the parts at rest, with no barrier or resonance calculated, and a negative one means that the step gives out energy. Single points in PySCF, in a triple-zeta basis with diffuse functions (quadruple zeta for CCSD(T)), on ωB97X-D3(BJ) structures, with a shared spin–orbit shift and, unless the value is vertical, zero-point energy. A member may never have been made. Each ion has the lowest form that any start reached. Other isomers weren't searched for, and may lie lower. Thresholds of attachment aren't checked against measurements."], "members": [{"member": "e⁻ + SiH2ClI → SiH2I + Cl⁻ (X = H)", "ωB97M-V": 1.06, "PBE0-D3(BJ)": 0.96, "r²SCAN-D4": 0.89, "B2GP-PLYP-D3(BJ)": 1.0, "CCSD(T)": 1.04}, {"member": "e⁻ + SiF2ClI → SiF2I + Cl⁻ (X = F)", "ωB97M-V": 1.25, "PBE0-D3(BJ)": 1.14, "r²SCAN-D4": 1.09, "B2GP-PLYP-D3(BJ)": 1.18, "CCSD(T)": 1.26}, {"member": "e⁻ + SiClBr2I → SiBr2I + Cl⁻ (X = Br)", "ωB97M-V": 0.91, "PBE0-D3(BJ)": 0.79, "r²SCAN-D4": 0.71, "B2GP-PLYP-D3(BJ)": 0.84, "CCSD(T)": 0.9}], "agreement": {"margin": 0.05, "all methods": {"on_each_member's_sign": {"agree": 3, "disagree": 0}, "on_each_pair's_order": {"agree": 3, "disagree": 0}}, "PBE0-D3(BJ) against ωB97M-V": {"on_each_member's_sign": {"agree": 3, "disagree": 0}, "on_each_pair's_order": {"agree": 3, "disagree": 0}, "mean_difference": -0.11, "mean_absolute_difference_as_percent_of_the_mean_size": 10.2, "mean_absolute_difference_in_changes_between_members_as_percent_of_their_mean_size": 5.9}, "r²SCAN-D4 against ωB97M-V": {"on_each_member's_sign": {"agree": 3, "disagree": 0}, "on_each_pair's_order": {"agree": 3, "disagree": 0}, "mean_difference": -0.177, "mean_absolute_difference_as_percent_of_the_mean_size": 16.5, "mean_absolute_difference_in_changes_between_members_as_percent_of_their_mean_size": 11.8}, "B2GP-PLYP-D3(BJ) against ωB97M-V": {"on_each_member's_sign": {"agree": 3, "disagree": 0}, "on_each_pair's_order": {"agree": 3, "disagree": 0}, "mean_difference": -0.0667, "mean_absolute_difference_as_percent_of_the_mean_size": 6.2, "mean_absolute_difference_in_changes_between_members_as_percent_of_their_mean_size": 2.9}, "CCSD(T) against ωB97M-V": {"on_each_member's_sign": {"agree": 3, "disagree": 0}, "on_each_pair's_order": {"agree": 3, "disagree": 0}, "mean_difference": -0.00667, "mean_absolute_difference_as_percent_of_the_mean_size": 1.2, "mean_absolute_difference_in_changes_between_members_as_percent_of_their_mean_size": 8.8}}}, {"quantity": "the threshold at 0 K of dissociative ionisation, in eV", "methods_and_checks": ["A threshold is the least energy that an electron has to bring for the parts at rest, with no barrier or resonance calculated, and a negative one means that the step gives out energy. Single points in PySCF, in a triple-zeta basis with diffuse functions (quadruple zeta for CCSD(T)), on ωB97X-D3(BJ) structures, with a shared spin–orbit shift and, unless the value is vertical, zero-point energy. A member may never have been made. Each ion has the lowest form that any start reached. Other isomers weren't searched for, and may lie lower. The check that follows covers only the members that are marked as within it. On 16 measured thresholds of dissociative ionisation (of halomethanes, three hydrides and three carbonyls), ωB97M-V is off by a mean of 0.25 eV (2.1%), which passes the limit of 3% that was set beforehand, as do its trends."], "members": [{"member": "e⁻ + SiH2ClI → SiH2I⁺ + Cl + 2 e⁻ (X = H)", "ωB97M-V": 12.21, "PBE0-D3(BJ)": 12.22, "r²SCAN-D4": 12.26, "B2GP-PLYP-D3(BJ)": 12.09, "CCSD(T)": 12.17}, {"member": "e⁻ + SiF2ClI → SiF2I⁺ + Cl + 2 e⁻ (X = F)", "ωB97M-V": 12.89, "PBE0-D3(BJ)": 12.89, "r²SCAN-D4": 12.92, "B2GP-PLYP-D3(BJ)": 12.78, "CCSD(T)": 12.86}, {"member": "e⁻ + SiClBr2I → SiBr2I⁺ + Cl + 2 e⁻ (X = Br)", "ωB97M-V": 11.91, "PBE0-D3(BJ)": 11.85, "r²SCAN-D4": 11.84, "B2GP-PLYP-D3(BJ)": 11.76, "CCSD(T)": 11.85}], "agreement": {"margin": 0.05, "all methods": {"on_each_member's_sign": {"agree": 3, "disagree": 0}, "on_each_pair's_order": {"agree": 3, "disagree": 0}}, "PBE0-D3(BJ) against ωB97M-V": {"on_each_member's_sign": {"agree": 3, "disagree": 0}, "on_each_pair's_order": {"agree": 3, "disagree": 0}, "mean_difference": -0.0167, "mean_absolute_difference_as_percent_of_the_mean_size": 0.2, "mean_absolute_difference_in_changes_between_members_as_percent_of_their_mean_size": 7.1}, "r²SCAN-D4 against ωB97M-V": {"on_each_member's_sign": {"agree": 3, "disagree": 0}, "on_each_pair's_order": {"agree": 3, "disagree": 0}, "mean_difference": 0.00333, "mean_absolute_difference_as_percent_of_the_mean_size": 0.4, "mean_absolute_difference_in_changes_between_members_as_percent_of_their_mean_size": 12.2}, "B2GP-PLYP-D3(BJ) against ωB97M-V": {"on_each_member's_sign": {"agree": 3, "disagree": 0}, "on_each_pair's_order": {"agree": 3, "disagree": 0}, "mean_difference": -0.127, "mean_absolute_difference_as_percent_of_the_mean_size": 1.0, "mean_absolute_difference_in_changes_between_members_as_percent_of_their_mean_size": 4.1}, "CCSD(T) against ωB97M-V": {"on_each_member's_sign": {"agree": 3, "disagree": 0}, "on_each_pair's_order": {"agree": 3, "disagree": 0}, "mean_difference": -0.0433, "mean_absolute_difference_as_percent_of_the_mean_size": 0.4, "mean_absolute_difference_in_changes_between_members_as_percent_of_their_mean_size": 3.1}}}, {"quantity": "the threshold at 0 K of dissociative attachment, with the electron on what remains, in eV", "methods_and_checks": ["A threshold is the least energy that an electron has to bring for the parts at rest, with no barrier or resonance calculated, and a negative one means that the step gives out energy. Single points in PySCF, in a triple-zeta basis with diffuse functions (quadruple zeta for CCSD(T)), on ωB97X-D3(BJ) structures, with a shared spin–orbit shift and, unless the value is vertical, zero-point energy. A member may never have been made. Each ion has the lowest form that any start reached. Other isomers weren't searched for, and may lie lower. Thresholds of attachment aren't checked against measurements."], "members": [{"member": "e⁻ + SiH2ClI → SiH2I⁻ + Cl (X = H)", "ωB97M-V": 2.38, "PBE0-D3(BJ)": 2.41, "r²SCAN-D4": 2.46, "B2GP-PLYP-D3(BJ)": 2.45, "CCSD(T)": 2.38}, {"member": "e⁻ + SiF2ClI → SiF2I⁻ + Cl (X = F)", "ωB97M-V": 1.83, "PBE0-D3(BJ)": 1.9, "r²SCAN-D4": 2.0, "B2GP-PLYP-D3(BJ)": 1.9, "CCSD(T)": 1.91}, {"member": "e⁻ + SiClBr2I → SiBr2I⁻ + Cl (X = Br)", "ωB97M-V": 1.23, "PBE0-D3(BJ)": 1.27, "r²SCAN-D4": 1.32, "B2GP-PLYP-D3(BJ)": 1.26, "CCSD(T)": 1.24}], "agreement": {"margin": 0.05, "all methods": {"on_each_member's_sign": {"agree": 3, "disagree": 0}, "on_each_pair's_order": {"agree": 3, "disagree": 0}}, "PBE0-D3(BJ) against ωB97M-V": {"on_each_member's_sign": {"agree": 3, "disagree": 0}, "on_each_pair's_order": {"agree": 3, "disagree": 0}, "mean_difference": 0.0467, "mean_absolute_difference_as_percent_of_the_mean_size": 2.6, "mean_absolute_difference_in_changes_between_members_as_percent_of_their_mean_size": 3.5}, "r²SCAN-D4 against ωB97M-V": {"on_each_member's_sign": {"agree": 3, "disagree": 0}, "on_each_pair's_order": {"agree": 3, "disagree": 0}, "mean_difference": 0.113, "mean_absolute_difference_as_percent_of_the_mean_size": 6.3, "mean_absolute_difference_in_changes_between_members_as_percent_of_their_mean_size": 7.8}, "B2GP-PLYP-D3(BJ) against ωB97M-V": {"on_each_member's_sign": {"agree": 3, "disagree": 0}, "on_each_pair's_order": {"agree": 3, "disagree": 0}, "mean_difference": 0.0567, "mean_absolute_difference_as_percent_of_the_mean_size": 3.1, "mean_absolute_difference_in_changes_between_members_as_percent_of_their_mean_size": 3.5}, "CCSD(T) against ωB97M-V": {"on_each_member's_sign": {"agree": 3, "disagree": 0}, "on_each_pair's_order": {"agree": 3, "disagree": 0}, "mean_difference": 0.03, "mean_absolute_difference_as_percent_of_the_mean_size": 1.7, "mean_absolute_difference_in_changes_between_members_as_percent_of_their_mean_size": 7.0}}}]}